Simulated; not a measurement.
{"formula": "Na3UCl7", "space_group": "P1", "property": "magnetic ground state among collinear orders", "method": {"name": "r²SCAN+U (U = 1 eV on uranium)", "program": "dft", "known_error": "On oxides and halides of Ce and uranium we have tested it on only two measured magnets, which are too few to give its error."}, "notes": ["The moments are spins alone, and a site's is that within a sphere whose radius is about 0.4 of its atom's shortest bond.", "The values with spin–orbit coupling rest on a further run, with no atom moved and the spins started along c. All the others leave it out. A small change in an actinide's spin doesn't show that the coupling matters little.", "The moments on uranium are the spins alone, without the orbital moment, which opposes the spin and is usually as large or larger. The real moments on uranium, and their order, may be quite different, or they may vanish.", "In our tests on UO₂, CeO₂ and CeF₃, the gap in r²SCAN+U was about 1 to 3 eV too narrow (against the measured gaps in Chen and Kaltsoyannis, J. Phys. Chem. C 126, 11426, 2022; Lukens et al., Chemical Science, 2023; and Itoh et al., Journal of Luminescence, 2009).", "With spin–orbit coupling a gap in r²SCAN+U is usually too narrow, so it needn't be nearer the real one than the gap without."], "caution": "Some of these results are doubtful; see the notes after them.", "values": {"magnetic_order": "ferromagnetic", "kind_of_order_is_decided_in_this_method": false, "net_moment_μB_per_formula_unit": 2.0, "magnetisation_T": 0.079, "site_moments_μB": {"U": 1.88}, "with_spin_orbit": {"sizes_of_spin_moments_μB": {"U": 1.77}, "net_spin_moment_μB_per_formula_unit": 1.9}, "without_it_on_the_same_k_points": {"sizes_of_spin_moments_μB": {"U": 1.88}, "net_spin_moment_μB_per_formula_unit": 2.0}, "list_of_orders": [{"order": "spins opposed in none of the U–U pairs at 6.84 Å, all at 6.89 Å and none at 7.17 Å", "energy_meV_per_magnetic_atom": -1.6}, {"order": "spins opposed in none of the U–U pairs at 6.84 Å, all at 6.89 Å and all at 7.17 Å", "energy_meV_per_magnetic_atom": -1.1}, {"order": "spins opposed in all of the U–U pairs at 6.84 Å, all at 6.89 Å and none at 7.17 Å", "energy_meV_per_magnetic_atom": -1.1}, {"order": "spins opposed in all of the U–U pairs at 6.84 Å, all at 6.89 Å and all at 7.17 Å", "energy_meV_per_magnetic_atom": -1.0}, {"order": "parallel spins", "energy_meV_per_magnetic_atom": 0}]}, "structure": {"cell": {"a": 6.841, "b": 6.894, "c": 7.174, "alpha": 106.12, "beta": 108.53, "gamma": 99.52}, "sites": [["Na", "1a", 0, 0, 0], ["Na", "1a", 0.1984, 0.667, 0.3843], ["Na", "1a", 0.6846, 0.1859, 0.3736], ["U", "1a", 0.5031, 0.511, 0.9252], ["Cl", "1a", 0.1019, 0.4497, 0.6446], ["Cl", "1a", 0.3407, 0.8206, 0.1074], ["Cl", "1a", 0.3491, 0.3404, 0.1574], ["Cl", "1a", 0.4354, 0.1488, 0.6238], ["Cl", "1a", 0.6393, 0.6955, 0.6953], ["Cl", "1a", 0.8229, 0.3342, 0.0924], ["Cl", "1a", 0.8485, 0.8364, 0.2499]], "relaxed_in": "r²SCAN+U (U = 1 eV on uranium)", "starting_structure": "a calculated one from the Alexandria database"}, "ground_state": {"method": "r²SCAN+U", "program": "dft", "energy_above_hull_meV_per_atom": 33}, "notes_on_the_results": {"notes": ["By their coarse meshes of k-points, the list's energies can be several meV off.", "The crystal's relaxation began in space group Cm with 11 atoms in the primitive cell, and didn't keep that symmetry.", "The magnetic order is undecided, since the lowest states are too close to rank with confidence. One of them has opposed spins and no net moment, and the values are for another.", "This is the lowest state found from nine collinear starts. The list's distances and energies, per U, are from rougher runs with fewer k-points, on the structure relaxed from parallel spins. With the full k-points, and relaxed only where that promised a gain, the best other state lies within 0.1 meV per U of it. In the rougher runs, an opposed order at −1.0 meV per U has a gap in r²SCAN+U that is 0.06 eV wider than parallel spins'. The list leaves out further states, from −1.0 up.", "The electrons with a U may settle in several states, and this is the lowest that a search found in this cell. The orbitals with a U have less symmetry than the starting structure, and the atoms were free to follow. An order of f orbitals can distort a crystal far more here than it really does."]}}